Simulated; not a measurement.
{"formula": "ZrNiSn", "space_group": "F-43m", "property": "relaxed structure and ground state", "method": {"name": "PBEsol", "program": "dft", "in_general": "The crystal is relaxed with density functional theory in a plane-wave PAW code, using PBEsol, a GGA functional, with spin. DFT starts from a learned potential's guess (PET-MAD or PET-OMat) where that lies near the starting structure, and from the starting structure too where the guess goes far. A few collinear magnetic orders are tried wherever a moment survives, and the relaxation keeps the starting symmetry unless such an order lowers it. All this is at 0 K, for perfectly ordered crystals, without zero-point energy, spin–orbit coupling, a Hubbard U or long-range dispersion forces."}, "structure": {"cell": {"a": 6.069}, "sites": [["Zr", "4a", 0, 0, 0], ["Ni", "4c", 0.25, 0.25, 0.25], ["Sn", "4b", 0.5, 0.5, 0.5]], "relaxed_in": "PBEsol", "starting_structure": "a calculated one from the Materials Project", "before_relaxation": {"space_group": "F-43m", "cell": {"a": 6.115}, "sites": [["Zr", "4a", 0, 0, 0], ["Ni", "4c", 0.25, 0.25, 0.25], ["Sn", "4b", 0.5, 0.5, 0.5]]}}, "values": {"volume_Å3_per_atom": 18.63, "density_g_per_cm3": 7.98, "formation_energy_eV_per_atom": -0.746, "band_gap_eV": 0.52, "least_direct_gap_eV": 0.89, "magnetic_order": "none"}, "notes_on_the_results": {"notes": ["Relaxed ZrNiSn: space group F-43m, 3 atoms in the primitive cell, 18.63 Å³ per atom, 7.98 g/cm³", "Neighbours: Zr has 4 Ni at 2.63 Å and 6 Sn at 3.03 Å. Ni has 4 Sn at 2.63 Å and 4 Zr at 2.63 Å. Sn has 4 Ni at 2.63 Å and 6 Zr at 3.03 Å.", "Formation energy: −0.746 eV per atom, from hcp Zr (space group P6_3/mmc), ferromagnetic fcc Ni (space group Fm-3m) and white Sn (space group I4_1/amd; PBEsol puts this form 26 meV per atom lower than grey Sn).", "Magnetism: no moments survive from a start with parallel spins.", "Band gap (PBEsol): 0.52 eV, indirect, from Γ to X. The least direct gap is 0.89 eV, at X."]}, "run_times": {"this_calculation": ["PBEsol single point, 3 runs (3 atoms): from 2 s (864 k-points) to 5 s (6×6×6 k-mesh, spin-polarised) on 4 vCPUs, summing to 10 s.", "PBEsol relaxation (3 atoms, 7×7×7 k-mesh, 5 steps): 8 s on 4 vCPUs (Intel Xeon).", "PBEsol single point with band energies, 2 runs (3 atoms, 7×7×7 k-mesh): 3 s (bands at 6 k-points) and 6 s (bands at 84 k-points) on 4 vCPUs (AMD EPYC).", "Together these used 1.8 vCPU-minutes."]}}